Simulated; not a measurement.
{"kind": "a ferroelectric domain wall in a random alloy", "material": "Hf₀.₉₆₄La₀.₀₁₈Ta₀.₀₁₈O₂", "phase": "the polar orthorhombic phase (Pca2₁), with its long axis a, its polar and spacer layers of oxygen stacked along b, and its polar axis c. Its non-polar parent is taken as the cubic fluorite", "condition": "on its own relaxed lattice", "wall": "180° wall on (010), with the tetragonal pattern reversed and the polar layers in register, which is locally Pbca", "domains": "B is A under the operation (a,b,−c) about a cation's site of the cubic fluorite. The tetragonal pattern is the oxygen columns' alternating shift along a.", "route": "As the wall moves, the threefold oxygens pass through the cations' plane, into the next tetrahedron along c. A layer that is half switched shears towards the monoclinic phase, and isn't counted as a form of this wall.", "method": "Plane-wave PAW DFT at 0 K, with no applied field and no zero-point energy, in the DFT code, whose builds are named with the runs below. The main method is r²SCAN+rVV10, on whose forces the structures were relaxed. The periodic cell has 168 sites and two walls, and is 35 Å long. It holds one random arrangement (number 1), with the guests spread evenly over the planes, and its lattice is the single domain's, relaxed in the host's shape. The wall's energy is the mean of four walls, from two cells in which the domains have changed places, so that the alloy's local preference for either domain cancels. One wall was then put at four places, 5.0 Å apart, which climbing elastic bands join. The learned potential PET-MAD proposed starts and steps. It relaxed 6 shaken copies of each single domain, 11 of each place of the wall and several starting paths for each band, and DFT tried the lowest. A copy of a single domain in which a row had reversed wasn't counted, though in a rich alloy one can be lower. The values in r²SCAN, PBEsol, LDA and HSE06 are single points on the main method's structures, stretched as each one's lattice of the pure host is, which tend to agree better than separate relaxations would. In a rich alloy the pure host's stretch leaves the other methods under stress. The DFT code's energies are on a shifted 2×2×1 k-mesh, at a cutoff of 540 eV (510 in HSE06). Its search for lower electronic states was on for each of those points, which were closed shells, without spin.", "numerical_checks": "One arrangement in a small cell is only a sample. Along one series of AlScN the wall's energy strayed from a smooth trend by up to about 20%. Barriers hold only for the cell that is named, since in AlN eight lone defects' effects on one changed by 100% of their mean size, on average, in a cell of twice the area.", "series": ["The 180° wall on (010), with the tetragonal pattern reversed and the polar layers in register, which is locally Pbca, moving so that the threefold oxygens pass through the cations' plane, into the next tetrahedron along c, in HfO₂ alloyed with La and Ta in the ratio 1:1, in arrangement 1, changing the share of its Hf that is replaced", "The 180° wall on (010), with the tetragonal pattern reversed and the polar layers in register, which is locally Pbca, moving so that the threefold oxygens pass through the cations' plane, into the next tetrahedron along c, in HfO₂ with about 4% of its Hf replaced, in arrangement 1, changing the guests"], "lab_check": "No measured wall energy, barrier or binding energy was found for HfO₂ or ZrO₂, so these values are unchecked. Of the first twelve 180° walls calculated in Hf₀.₅Zr₀.₅O₂, the main method's lowest is the one that is locally Pbca, which is the one that has been imaged (PMC8814215). That is a weak test, since earlier calculations agree. A preprint's line scans find more La at two of HfO₂'s walls than in the domains (arXiv:2603.15041), and our mark, set beforehand, was that La paired with a vacancy binds by over 0.05 eV at more than half of the walls. It does so at four of the six that were calculated, one of them by only 0.07 eV, and the other two give no binding, since the vacancy hops. That too is weak, as it tests only a sign, and our rule for telling a hop was settled after those runs.", "doubts": ["Some of these results are doubtful; see the notes after them."], "wall_energy_mJ_per_m2": {"r²SCAN+rVV10": -30, "r²SCAN": -19, "PBEsol": -24, "LDA": -32, "HSE06": -11}, "mean_barrier_of_the_three_steps_in_both_directions_mJ_per_m2": {"r²SCAN+rVV10": 289, "r²SCAN": 295, "PBEsol": 283, "LDA": 300, "HSE06": 318}, "agreement": "The methods agree on the sign of the wall's energy, and span 66% of the largest value. The methods agree on the sign of the mean barrier to one step of the wall, and span 11% of the largest value.", "frame": "The wall lies in the xy plane, with the domain A above it and B below, and a step moves it upwards, so that B grows. From the non-polar parent, A's cations are shifted against its anions towards +x, and B's towards −x, and at a 90° wall both towards +z as well. A row is a line of atoms along x.", "steps": [{"band": 1, "cations_beside_the_oxygens_that_move": {"Hf": 8}, "barrier_upwards_and_downwards_eV": {"r²SCAN+rVV10": [1.052, 1.002], "r²SCAN": [1.091, 1.022], "PBEsol": [1.025, 0.977], "LDA": [1.054, 1.023], "HSE06": [1.17, 1.089]}}, {"band": 2, "cations_beside_the_oxygens_that_move": {"Hf": 7, "Ta": 1}, "barrier_upwards_and_downwards_eV": {"r²SCAN+rVV10": [0.938, 0.958], "r²SCAN": [0.964, 0.974], "PBEsol": [0.924, 0.944], "LDA": [0.968, 0.998], "HSE06": [1.052, 1.053]}}, {"band": 3, "cations_beside_the_oxygens_that_move": {"Hf": 8}, "barrier_upwards_and_downwards_eV": {"r²SCAN+rVV10": [0.871, 0.9], "r²SCAN": [0.898, 0.939], "PBEsol": [0.852, 0.879], "LDA": [0.89, 0.904], "HSE06": [0.968, 1.018]}}], "in_r²SCAN+rVV10": {"lattice_Å": {"a": 5.238, "b": 5.031, "c": 5.053}, "shift_between_the_domains_as_a_share_of_the_pure_host's": 1.008, "wall's_area_in_the_cell_Å2": 52.9, "pure_host's_wall_energy_mJ_per_m2": -39, "bonds_and_charges": {"about": "An ion's neighbours are the counter-ions within 1.27 times the mean of its three shortest bonds.", "in_a_single_domain": {"O": {"least_and_most_Bader_charge": [-1.38, -1.28]}, "Hf": {"ions_by_number_of_neighbours": {"7": 54}, "shortest_mean_longest_bond_Å": [1.972, 2.146, 2.325], "least_and_most_Bader_charge": [2.71, 2.74]}, "La": {"ions_by_number_of_neighbours": {"7": 1}, "shortest_mean_longest_bond_Å": [2.219, 2.382, 2.482], "least_and_most_Bader_charge": [2.14, 2.14]}, "Ta": {"ions_by_number_of_neighbours": {"7": 1}, "shortest_mean_longest_bond_Å": [1.899, 2.069, 2.208], "least_and_most_Bader_charge": [3.04, 3.04]}}, "within_2.9_Å_of_the_walls": {"O": {"least_and_most_Bader_charge": [-1.38, -1.29]}, "Hf": {"ions_by_number_of_neighbours": {"7": 16}, "shortest_mean_longest_bond_Å": [1.968, 2.145, 2.293], "least_and_most_Bader_charge": [2.72, 2.74]}}}, "about_the_shift_between_the_domains": "It's the oxygens' travel on this route, which grows as the polar distortion weakens."}, "gap_on_the_k-mesh,_which_misses_Γ,_in_a_single_domain_and_with_the_walls_eV": {"r²SCAN+rVV10": [3.67, 3.62], "HSE06": [4.7, 4.64]}, "structure_in_r²SCAN+rVV10": {"about": "The atoms within 2.9 Å of the plane where the domains were joined, in Å.", "cell": [[5.053, 5.238, 0.0], [-5.053, 5.238, 0.0], [0.129, -0.008, 35.153]], "atoms": ["O -0.588 1.967 -2.039", "O -3.133 5.906 -2.044", "O -0.641 4.563 -2.833", "O 1.857 3.333 -2.790", "O -0.631 7.186 -2.032", "O -3.155 0.674 -2.053", "O -5.685 4.562 -2.803", "O -3.162 3.309 -2.764", "Hf 0.049 0.184 -1.149", "Hf 2.553 2.447 -1.149", "Hf 0.040 5.410 -1.147", "Hf -2.461 2.438 -1.145", "O 1.315 1.386 0.296", "O -1.212 6.479 0.315", "O 1.273 3.882 -0.148", "O 3.793 3.974 -0.111", "O 1.318 6.615 0.287", "O -1.208 1.245 0.295", "O -3.770 3.875 -0.147", "O -1.247 3.984 -0.158", "Hf 0.005 2.803 1.170", "Hf -2.536 5.061 1.163", "Hf 0.015 8.022 1.159", "Hf 2.519 5.089 1.170", "O 0.648 4.578 2.170", "O 3.132 3.268 2.272", "O -4.412 4.562 2.175", "O -1.849 3.326 2.201"]}, "notes_on_the_results": {"doubts": ["The three steps happen to pass no La."]}, "run_times": ["r²SCAN+rVV10 relaxation of the unit cell, with starts or steps proposed by the learned potential PET-MAD, and its Berry phases (12 atoms): 73 s on 8 vCPUs (AMD EPYC).", "r²SCAN+rVV10 relaxations and elastic bands of a clean wall in the DFT code, with starts or steps proposed by the learned potential PET-MAD (84 atoms): 2,595 s on 8 vCPUs (AMD EPYC).", "r²SCAN+rVV10 single points, with a search for lower electronic states (84 atoms): 558 s on 8 vCPUs (AMD EPYC).", "r²SCAN+rVV10 relaxations of the alloy's two single domains, in the DFT code, with starts or steps proposed by the learned potential PET-MAD (168 atoms): 577 s on 16 vCPUs (AMD EPYC).", "r²SCAN+rVV10 relaxations of the alloy with the wall at one place, in the DFT code, with starts or steps proposed by the learned potential PET-MAD, 5 runs (168 atoms): 179 to 364 s each on 16 vCPUs (AMD EPYC, Intel Xeon).", "r²SCAN+rVV10 elastic bands of one step of the wall, in the DFT code, with starts or steps proposed by the learned potential PET-MAD, 3 runs (168 atoms): 1,023 to 1,995 s each on 16 vCPUs (AMD EPYC, Intel Xeon).", "r²SCAN+rVV10 single points, with a search for lower electronic states (168 atoms): 3,129 s on 16 vCPUs (Intel Xeon).", "r²SCAN relaxation of the unit cell, with starts or steps proposed by the learned potential PET-MAD, and its Berry phases (12 atoms): 61 s on 8 vCPUs (AMD EPYC).", "r²SCAN single points, with a search for lower electronic states (168 atoms): 1,364 s on 16 vCPUs (AMD EPYC).", "PBEsol relaxation of the unit cell, with starts or steps proposed by the learned potential PET-MAD, and its Berry phases (12 atoms): 63 s on 8 vCPUs (AMD EPYC).", "PBEsol single points, with a search for lower electronic states (168 atoms): 688 s on 16 vCPUs (Intel Xeon).", "LDA relaxation of the unit cell, with starts or steps proposed by the learned potential PET-MAD, and its Berry phases (12 atoms): 55 s on 8 vCPUs (AMD EPYC).", "LDA single points, with a search for lower electronic states (168 atoms): 789 s on 16 vCPUs (AMD EPYC 9755).", "HSE06 relaxation of the unit cell, with starts or steps proposed by the learned potential PET-MAD (12 atoms): 63 s on 8 vCPUs (AMD EPYC).", "HSE06 single points, with a search for lower electronic states (168 atoms): 17,524 s on 16 vCPUs (Intel Xeon)."]}